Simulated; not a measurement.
{"formula": "La2MgZrO6", "space_group": "P2_1/c", "property": "lattice thermal conductivity", "of": {"temperature_K": 600}, "method": {"name": "the phonons' Boltzmann equation with three-phonon, four-phonon and isotope scattering, and wave-like tunnelling between branches, on forces from r²SCAN", "program": "The DFT code, phono3py 4.13 and FourPhonon 1.3, with our own scripts for the force constants", "known_error": "In our test of r²SCAN near 300 K on 7 crystals with such strongly damped phonons, it was typically a factor of 1.4 from the measured value, and mostly too low."}, "notes": ["The crystal is taken as perfectly ordered, and any mixing of its elements on one kind of site, as in a solid solution, would usually lower the conductivity, and greatly if their masses differ widely.", "The conductivity is a mean over directions, for the perfect lattice as it is at 0 K, whether or not that survives to this temperature.", "The force constants were fitted to the forces in 70 randomly displaced supercells, with Born charges found by perturbation theory with r²SCAN.", "The strongest bonds set the cubic forces' share, which says little of a loosely held atom.", "The carriers' medians are weighted by the heat that each mode carries, and that of the free path needn't be the product of the other two. These medians follow whichever modes still carry the heat, so more scattering can raise them.", "Branches are counted from the lowest at each wavevector.", "The phonons' mesh has 315 wavevectors, and a listed mode's share of the heat is that of all its equivalent wavevectors together. The modes nearest Γ also stand for the longer waves that the mesh misses, so their shares, and those of the lowest frequencies, depend on the mesh.", "Tunnelling between branches is in the conductivity, and is left out of the shares of the heat and of the medians.", "Wavevectors q are in the reciprocal axes of the conventional cell.", "The remaining notes are on the crystal's structure and ground state.", "The gap in r²SCAN is typically 20 to 30% too narrow, by our tests."], "caution": "Some of these results are doubtful; see the notes after them.", "values": {"conductivity_W_per_m_K": 2.1, "conductivity_by_axis_W_per_m_K": {"a": 2.2, "b": 1.9, "c": 2.2}, "isotopically_pure_conductivity_W_per_m_K": 2.1, "conductivity_in_100_nm_grains_W_per_m_K": 1.7, "conductivity_by_axis_within_one_100_nm_grain_W_per_m_K": {"a": 1.8, "b": 1.6, "c": 1.8}, "frequency_below_which_heat_is_carried_in_100_nm_grains_cm-1": {"50%": 57, "90%": 270}, "percent_of_heat_by_the_lowest_three_branches_in_100_nm_grains": 72, "lattice_thermal_diffusivity_mm2_per_s": 0.71, "isochoric_heat_capacity_MJ_per_m3_K": 2.95, "heat_carriers": {"median_free_path_nm": 23, "median_speed_km_per_s": 3.1, "median_lifetime_ps": 6.2, "percent_of_heat_capacity_that_carries_half_the_heat": 0.31}, "frequency_below_which_heat_is_carried_cm-1": {"50%": 50, "90%": 204}, "percent_of_heat_by_frequency_cm-1": {"0 to 50": 47, "50 to 100": 35, "100 to 150": 5, "150 to 200": 2, "200 to 250": 2, "250 to 300": 2, "300 to 350": 2, "over 350": 5}, "percent_of_heat_by_branch": {"1": 22, "2": 30, "3": 27, "4": 1, "5": 1, "6": 0, "7 to 60": 18}, "modes_that_carry_the_most_heat": [{"branch": 3, "at": "q = (1/9, 0, −1/5)", "equivalent_wavevectors": 2, "frequency_cm-1": 48, "speed_km_per_s": 6.2, "lifetime_ps": 14, "percent_of_heat": 6.0}, {"branch": 3, "at": "q = (1/9, 0, 0)", "equivalent_wavevectors": 2, "frequency_cm-1": 51, "speed_km_per_s": 6.0, "lifetime_ps": 10, "percent_of_heat": 4.4}, {"branch": 2, "at": "q = (0, 1/7, 0)", "equivalent_wavevectors": 2, "frequency_cm-1": 32, "speed_km_per_s": 3.8, "lifetime_ps": 21, "percent_of_heat": 4.0}, {"branch": 3, "at": "q = (0, 1/7, 0)", "equivalent_wavevectors": 2, "frequency_cm-1": 47, "speed_km_per_s": 5.1, "lifetime_ps": 9.8, "percent_of_heat": 3.5}, {"branch": 1, "at": "q = (0, 0, 1/5)", "equivalent_wavevectors": 2, "frequency_cm-1": 30, "speed_km_per_s": 3.5, "lifetime_ps": 23, "percent_of_heat": 3.4}, {"branch": 2, "at": "q = (0, 0, 1/5)", "equivalent_wavevectors": 2, "frequency_cm-1": 32, "speed_km_per_s": 3.7, "lifetime_ps": 19, "percent_of_heat": 3.1}, {"branch": 2, "at": "q = (1/9, 1/7, −1/5)", "equivalent_wavevectors": 4, "frequency_cm-1": 40, "speed_km_per_s": 3.4, "lifetime_ps": 12, "percent_of_heat": 3.0}, {"branch": 2, "at": "q = (1/9, 0, −1/5)", "equivalent_wavevectors": 2, "frequency_cm-1": 26, "speed_km_per_s": 3.4, "lifetime_ps": 22, "percent_of_heat": 2.9}], "heat_capacity_weighted_anharmonic_linewidth_percent_of_frequency": 6.4, "cubic_forces_at_classical_thermal_displacements_percent_of_harmonic": 20, "four_phonon_percent_of_heat_carrying_phonons_scattering": 12, "tunnelling_percent_of_conductivity": 30}, "structure": {"cell": {"a": 5.671, "b": 5.784, "c": 9.856, "beta": 124.85}, "sites": [["La", "4e", 0.2377, 0.0435, 0.7488], ["Mg", "2a", 0, 0, 0], ["Zr", "2d", 0.5, 0, 0.5], ["O", "4e", 0.1548, 0.2035, 0.4498], ["O", "4e", 0.2432, 0.7061, 0.4471], ["O", "4e", 0.348, 0.0315, 0.2507]], "relaxed_in": "r²SCAN", "starting_structure": "a calculated one from the Alexandria database"}, "ground_state": {"method": "r²SCAN", "program": "dft", "energy_above_hull_meV_per_atom": 4, "magnetic_order": "none"}, "notes_on_the_results": {"notes": ["The conductivity would be 10% higher without four-phonon scattering, and unchanged in the relaxation-time approximation.", "Our own correction for the longest sound waves, which phono3py's mesh samples poorly, gives 15% of the conductivity.", "The grains' walls are taken to scatter every phonon. The conductivity in grains includes 0.63 W/(m K) of tunnelling, which was calculated again with the walls' scattering added to the modes' widths. The values by axis within one grain include tunnelling.", "Tunnelling isn't calculated again for the mean values without four-phonon scattering and with one isotope of each element, but is held at 0.63 W/(m K).", "By the fitted force constants, the lowest optical mode at Γ is 87 cm⁻¹, with 78% of its kinetic energy on La and 13% on Zr; and the lowest mode of the waves that double the cell, at q = (0, 0, 1/2), is 67 cm⁻¹, moving the atoms mostly along a, with 65% of its kinetic energy on La, 19% on Zr and 14% on O. A mode can be low because its atoms are heavy, so these shares needn't show which atom is held most loosely.", "At 600 K its phonons are strongly damped. Heat then also shifts their frequencies, which is left out, and can change the value by a third or more.", "A separate calculation of its harmonic spectrum, by frozen waves, found no imaginary mode at its own wavevectors."]}, "run_times": {"this_property": ["Drawing of randomly displaced supercells: 3 s on 4 vCPUs (AMD EPYC).", "r²SCAN single point, 74 runs: from 6 s (60 atoms, 6 k-points) to 31 s (100 atoms, 9 k-points) on 16 vCPUs (AMD EPYC), summing to 19 min.", "r²SCAN DFPT permittivity and Born charges with their ground state (20 atoms, 36 k-points, further k-points of its own for the field's response): 18 s on 16 vCPUs (AMD EPYC).", "phono3py and FourPhonon, phonon Boltzmann transport with three-phonon scattering and randomly sampled four-phonon processes, after a fit of force constants to given forces (20 atoms, 315 three-phonon q-points): 6.0 min on 16 vCPUs (AMD EPYC).", "Together these used 6.9 vCPU-hours."]}}